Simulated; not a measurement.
{"fragment": "[CH3][N]1[SiH2]2[N]([CH3])[C]12[CH3]", "formula": "SiC4H11N2", "face": "NiSi(010)", "about": "Part of a network of reactions for the thermal atomic layer deposition of NiSi on itself. The slab was cut from the crystal at rev-vdW-DF2's lattice (a = 5.156, b = 3.364, c = 5.600 Å), and is 6.7 Å thick, with its lowest 40% of atoms held and Ni and Si outermost. In rev-vdW-DF2 its surface energy is 16% above that of the lowest face that was tried, (111), at chemical potentials midway between those of the film's equilibria with its two neighbouring solids. In rev-vdW-DF2's tests of this slab with Cl, CO and an adatom, a finer k-mesh than the energies' moved an energy of adsorption by up to 0.01 eV (0.9%), a wider cell (where the site was the same) by 0.05 eV (3.9%), and more held layers by 0.03 eV (2.3%), where the percentages are of those energies' mean size. Large adsorbates in the wide cell also shift the top atoms sideways, by up to 0.5 Å, which those tests don't cover. ", "method": "Plane-wave PAW DFT. rev-vdW-DF2 made the structures and vibrations, from starts that learned potentials proposed, and r²SCAN+rVV10, optB88-vdW and RPBE are single points on those structures. optB88-vdW is close kin to rev-vdW-DF2, so their agreement shows little, and RPBE has no dispersion, so it binds large fragments too weakly. A star marks what is adsorbed. Each fragment is alone in its cell on a clean face, where a film that grows is crowded and rough. Energies are electronic, with no zero-point energy unless they say so. The slab is Ni40Si40, with its lowest 32 atoms held, in a cell of 1.16 nm² by 25 Å, with a dipole correction. Its k-mesh is 2×2 shifted for structures and 3×3 shifted for energies, which are extrapolated from a Gaussian smearing of 0.2 eV. Each energy had a search for lower electronic states. rev-vdW-DF2's also tested for a magnet, and the other methods have spin only where it found one. Free molecules and solids were relaxed in rev-vdW-DF2 too, in cells and meshes of their own, and each method has one cutoff for them and the slab. Atoms count as bonded within 1.22 times the sum of their covalent radii plus 0.1 Å, and hollows of different stacking aren't told apart. Wavenumbers are with the slab held still, so by the reduced mass the stretch of a bond to one of its atoms is too low, by up to about half where that atom is much the lighter.", "search": "The learned potential PET-MAD relaxed 112 starts, which were made by docking it at random sites. It then tried 96 changes to the lowest. Another learned potential relaxed 144 more starts. DFT relaxed 4 of the proposed structures.", "known_errors": ["Against 9 binding energies of H, O and small molecules on Ru, Rh and Ir, derived from measurements, the mean absolute error was 0.33 eV (29% of the mean size) in rev-vdW-DF2, 0.49 (43%) in r²SCAN+rVV10, 0.33 (29%) in optB88-vdW and 0.29 (25%) in RPBE. In rev-vdW-DF2, all of them were too strong. RPBE's error is mostly that of NH₃ and two alkanes, which it binds too weakly or not at all. In rev-vdW-DF2, 7 differences between them of over 0.2 eV (0.61 on average) were 25% off, and 100% had the right sign. So rev-vdW-DF2 missed our pass mark (0.2 eV and 25%, with differences under 50% off and 85% right in sign). Trends between faces are barely tested. No measured case had a halogen, a precursor or a large ligand, or was on Mo or a compound.", "A random 75 early fragments were searched again, about three times as hard and from another seed. In rev-vdW-DF2 that found a state over 0.1 eV lower (3% of a mean formation energy) in 6 of them, by at most 0.8 eV. The larger ones among them had had about 50 to 65 starts on PET-MAD, where later ones have 112."], "first_starts_that_became_something_else_on_PET-MAD": {"SiH2N(C(CH3)(NCH3))(CH3)*": 26, "cyclo[C(CH3)N(CH3)SiH2N(CH3)]*": 19, "[CH3][N]1[SiH]2[N]([CH3])[C]12[CH3]* + H*": 7, "cyclo[C(CH3)N(CH3)SiHN(CH3)]* + H*": 1}, "formation_energy_eV": {"reaction": "4 CH4(g) + 2 NH3(g) + SiH4(g) → [CH3][N]1[SiH2]2[N]([CH3])[C]12[CH3]* + 7.5 H2(g)", "rev-vdW-DF2": 2.1, "r²SCAN+rVV10": 2.34, "optB88-vdW": 2.13, "RPBE": 4.89, "range": "2.79 eV, 97% of their mean size (0.24 eV without RPBE)", "signs": "agree"}, "in_rev-vdW-DF2": {"bonded": "N to 1 Si; Si to 2 Ni; H to 1 Ni; C to 1 Si", "bonds_to_the_slab_Å": {"N5–Si(s)": [1.87], "Si6–Ni(s)": [2.25, 2.64], "H7–Ni(s)": [1.58], "C14–Si(s)": [2.04]}, "own_bonds_Å": {"C1–N5": 1.48, "N5–Si6": 1.99, "Si6–H7": 1.76, "Si6–H8": 1.49, "Si6–N9": 1.78, "N9–C10": 1.43, "N5–C14": 1.53, "N9–C14": 1.45, "C14–C15": 1.52}, "bader_charge_e": -0.83, "bader_charges_e": {"C1": 0.28, "N5": -1.47, "Si6": 2.2, "N9": -1.36, "C10": 0.36, "C14": 0.07, "C15": 0.0}, "work_function_eV": {"clean": 5.01, "with_it": 4.1}, "d_band_centre_of_the_bonded_atoms_when_clean_eV": -1.77, "largest_move_of_a_slab_atom_Å": 0.32, "poses_and_their_eV_above_it_on_the_structures_mesh": [["N to 1 Si; Si to 2 Ni; H to 1 Ni; C to 1 Si", 0.0], ["N to 1 Si; Si to 1 Ni; H to 1 Ni; C to 1 Si", 0.11], ["Si to 2 Ni; H to 1 Ni; N to 1 Si; C to 1 Si", 0.22]], "structure_Å": "C1 0.00 0.00 2.72; H2 -0.08 -0.48 3.71; H3 -0.90 0.62 2.55; H4 0.89 0.65 2.68; N5 0.06 -1.03 1.66; Si6 -1.36 -2.40 1.88; H7 -2.16 -3.96 1.73; H8 -2.25 -1.79 2.91; N9 0.15 -3.05 2.57; C10 0.54 -4.40 2.85; H11 1.47 -4.45 3.44; H12 0.73 -4.99 1.91; H13 -0.26 -4.92 3.40; C14 1.06 -2.16 1.89; C15 2.28 -1.76 2.72; H16 2.84 -0.94 2.23; H17 2.97 -2.61 2.79; H18 1.99 -1.44 3.73; Si(s) -0.38 -0.35 -0.03; Ni(s) -2.57 -1.22 -0.15; Ni(s) -1.97 -3.73 0.18; Si(s) 1.76 -2.76 0.07"}, "doubts": ["Some of these results are doubtful; see the notes after them."], "notes_on_the_results": {"doubts": ["In DFT 1 of its 4 starts didn't stay whole, and the lowest of those became [CH3][N]1[SiH]2[N]([CH3])[C]12[CH3]* + H*, so this minimum may be a high and short-lived one, whose energy is no guide to how strongly the face binds it."]}, "run_times": ["a search for a fragment's poses with the learned potential PET-MAD (98 atoms): 973 s on 16 vCPUs (Intel Xeon).", "relaxations with a learned potential, and not DFT (98 atoms): 27 s on one shared H100.", "rev-vdW-DF2 relaxation of a slab, 5 runs (80 to 98 atoms): 40 to 320 s each on 16 vCPUs (Intel Xeon).", "rev-vdW-DF2 single point on a slab, with a search for lower electronic states, 3 runs (80 to 98 atoms): 38 to 545 s each on 16 vCPUs (Intel Xeon).", "r²SCAN+rVV10 single point on a slab, with a search for lower electronic states, 2 runs (80 to 98 atoms): 136 to 477 s each on 16 vCPUs (AMD EPYC, Intel Xeon).", "optB88-vdW single point on a slab, with a search for lower electronic states, 2 runs (80 to 98 atoms): 35 to 80 s each on 16 vCPUs (AMD EPYC).", "RPBE single point on a slab, with a search for lower electronic states, 2 runs (80 to 98 atoms): 28 to 45 s each on 16 vCPUs (AMD EPYC).", "rev-vdW-DF2 force constants of an adsorbate by finite differences in the DFT code, 3 runs (98 atoms): 469 to 899 s each on 16 vCPUs (AMD EPYC, Intel Xeon)."]}